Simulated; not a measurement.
{"film": "amorphous In–Ga–Zn oxide (In:Ga:Zn = 4:1:1)", "defect": "an oxygen vacancy", "series": "Oxygen vacancies in amorphous In–Ga–Zn oxide (In:Ga:Zn = 4:1:1), from site to site", "method": "Plane-wave PAW DFT in our DFT code, at the one k-point (¼, ¼, ¼) and at the film's own fixed lattice. r²SCAN found the structures, with the middle of a smooth cutoff at 330 eV in the searches and then at 540 eV. HSE06, DD-PBE0 and HISS are single points at those structures, at 510 eV. DD-PBE0 has 1/ε∞ = 0.257 of exact exchange, by the film's calculated ε∞, and HISS is a double range-separated hybrid. An even number of electrons was relaxed without spin, and then tested for a lower magnetic state in r²SCAN, but in the hybrids only at saddles with a narrow gap. \"HSE06, relaxed\" is no single point, but has each structure converged again in HSE06. At each charge DFT relaxed starting structures about the site, and for a full shell that stayed there a learned potential proposed more. The lowest form at the site was taken, which needn't be the lowest in the cell. Where hops were searched, it then settled, step by step, into any lower minimum that it reaches with its electrons kept, either over less than 0.2 eV or, if that minimum is no hop away, by a way no higher than its lowest hop. Values are for the settled form unless they say otherwise. A vacancy lies at that O site of the perfect film which is left over when all O are matched to those by the least movement, so it can move while trapped electrons stay on some of the same metals. An ionised one often settles at another site, and its main level then includes that move. Annealing, which wasn't done, would let an ionised one find lower sites and the glass close up further about it, and so raise its levels. A formation energy has the Fermi level at the conduction edge, counts O from ½O₂ and H from ½H₂ at rest, and has Kumagai and Oba's correction for a charge's images. A level (q/q′) is the Fermi level at which those charges tie. Levels are counted from the same method's conduction edge in the perfect cell, with its atoms at rest, so a negative one is in the gap and a positive one in the band. That edge is at Γ, from a 2×2×2 mesh. Electrons that spread over more than a quarter of the atoms are the band's, and give no value. Atoms' shares and charges, lengths and harmonic wavenumbers are r²SCAN's. A free energy adds the ideal gas and three modes for each atom that comes or goes, and no other change in the film's vibrations or edges. To see whether the glass itself had relaxed, each full shell's form was undone, with any missing O put back in the best of up to 25 holes. A form one hop away wasn't, and may include such a gain. It's the end of one of the lowest few hops, and others may end lower. In, Ga and Zn count as bonded to O within 2.65, 2.35 and 2.5 Å, and to H within 2.45, 2.2 and 2.25. A bond to O is broken or made if it passes that by 0.15 Å on both sides. Coordinates are in Å from the O, the vacant site, the H or the middle of two H.", "film's_making": "The film is modelled by 7 cubic, periodic and stoichiometric cells of 174 atoms, with no surface and no hydrogen of their own. A learned potential cooled each from a melt, at 10 K/ps from 1,900 to 700 K, at no pressure. 1 more of this film's cells was dropped for beginning to crystallise. r²SCAN relaxed the cells to zero pressure, though a cube keeps a shear stress of about 1 GPa, and aged them: it put a vacancy (neutral, and +2) or a proton at each O, or a hydride beside each metal atom, relaxed, undid that and relaxed again, and kept any form that was over 0.04 eV lower with no O–O or metal–metal bond. A wider search can still find lower ones. A sputtered or ALD film isn't made so, and its structure may differ.", "known_errors": "At 34 sites r²SCAN's search was repeated with twice the effort and another seed. Of their 60 forms, 49 kept their energy within 0.05 eV. Seven came out lower, by up to 0.4 eV (about 30% of r²SCAN's gap), and four higher, by up to 0.75. Forms in five compositions were relaxed again in cells eight times as large, in r²SCAN at the lower cutoff and with no new search. Some bare vacancies then gave their electrons to the band, and fell by 0.4 to 1.5 eV (30% of r²SCAN's gap or more), so the small cell can hold forms that a film wouldn't. They were all three neutral ones whose filled level lay within 0.3 eV of the conduction edge, three of 13 from there to 0.7, and seven of nine at +1 within 0.6, but none of 13 deeper forms. With electrons kept at the defect, 39 levels moved by 0.05 eV (root mean square; 4% of that gap), and 81 formation energies by 0.06, but 20 others, in which more than five atoms move over 0.5 Å, by 0.18 (15%). At the same structures, 16 r²SCAN levels differed in VASP by 0.04 eV, and 40 formation energies by 0.07 (root mean squares; 3 and 5% of the gap). From each method's conduction edge, 29 levels lay on average 0.57 eV higher in r²SCAN than in the RPA with G₀W₀'s edge, and 0.40 higher in HSE06 (19 and 14% of G₀W₀'s gap). DD-PBE0's and HISS's differed from the RPA's by 2 and 5% of it (root mean squares), though their gaps are 17% wider. Where the ionised vacancy barely stays at its site, how far it settles depends on the search. ", "lab_check": "We found no measured thermodynamic level or formation energy of this defect in an amorphous film, so those and their trends with composition are unchecked. In crystalline ZnO, each method makes the vacancy deep, with no stable +1 charge, as is observed. Its filled level's depth there was 32% (1.0 eV) less than its absorption peak's energy in HSE06, which misses our bar of 0.8 eV, and 9 to 11% less in DD-PBE0 and HISS. With no bar set, 53 neutral vacancies' filled levels in amorphous InGaZnO₄ were compared with the mean optical depths of states in two sorts of transistor, which were put down to vacancies only by comparison with DFT. On average HSE06's were 17 and 31% too shallow, DD-PBE0's 36 and 13% too deep, and HISS's within 15%. HSE06's gap of amorphous InGaZnO₄ is 21% under measured ones, and DD-PBE0's and HISS's are 8 to 9% over.", "cell": {"atoms": "In48 Ga12 Zn12 O102", "side_Å": 13.16, "film's_density_g/cm³": 6.37}, "site": "cell 1, site 98 (In4), an O that was chosen at random, apart from its cell's others", "that_O_in_the_perfect_film": {"its_metals_(and_how_many_O_each_has)": "In at 2.12 Å (5 O), In at 2.15 Å (5 O), In at 2.17 Å (5 O), In at 2.20 Å (5 O)", "Bader_charge_e": -1.29, "electron's_potential_energy_over_the_mean_at_O_eV": -0.23, "atoms_within_3.5_Å_xyz": "O 0.00 0.00 0.00; In -1.31 -1.58 0.53; In 0.52 0.66 1.98; In -0.74 1.20 -1.64; In 1.99 -0.67 -0.67; O 0.84 -0.13 -2.52; O 2.32 -0.20 1.31; O -0.62 -1.11 2.58; O -2.83 -0.20 0.63; O -1.47 2.58 -0.16; O -1.46 -2.06 -1.63; O 1.42 -2.62 -1.24; O 0.87 2.66 1.62"}, "cell's_gap_eV": {"r²SCAN": 1.07, "HSE06": 2.11, "DD-PBE0": 2.86, "HISS": 2.98, "HSE06, relaxed": 2.19}, "calculated_static_permittivity_in_the_correction": 14.0, "charges": [{"charge": "+2", "starting_structures": "27, of which 2 went to another place or bonding", "film's_change": {"furthest_move": "In by 1.46 Å", "move_over_0.5_Å": "7 In and 2 O", "bonds_broken": "6 In–O and 1 Zn–O", "bonds_made": "5 In–O"}, "atoms_within_3.5_Å_xyz": "O 1.66 -0.13 1.10; In 1.86 -0.69 -0.84; In -0.04 0.85 2.00; O -1.09 2.11 0.00; O 0.63 -0.06 -2.42; O -2.62 -0.31 0.44; In -0.97 1.50 -2.05; O -0.71 -1.09 2.83; O 1.24 -2.61 -1.33; O -1.65 -2.09 -1.86; O 0.95 2.66 1.77; In -2.26 -1.91 1.63", "formation_energy_eV": {"r²SCAN": 2.11, "HSE06": 2.32, "DD-PBE0": 3.0, "HISS": 3.39, "HSE06, relaxed": 2.42}, "of_which_the_images'_correction_in_r²SCAN_eV": 0.27, "a_lower_form_one_hop_away": {"hop": "the vacancy moves", "barrier_in_r²SCAN_eV": 0.41, "formation_energy_eV": {"r²SCAN": 2.03, "HSE06": 2.22, "DD-PBE0": 2.89, "HISS": 3.25, "HSE06, relaxed": 2.31}}}, {"charge": "+1", "starting_structures": "2, of which 2 gave electrons to the conduction band", "no_form": "r²SCAN found none here, and the hybrids weren't tried."}, {"charge": "0", "starting_structures": "32, of which 14 gave electrons to the conduction band", "trapped_electrons": {"of_the_highest_filled_level": "In with 4 O has 19% (and gains 0.64 e), In with 4 O has 7% (and gains 0.25 e)", "closest_of_those_metals": "In–In at 3.08 Å, against 3.62 in the perfect film"}, "film's_change": {"furthest_move": "In by 0.51 Å", "move_over_0.5_Å": "1 In", "bonds_made": "3 In–O"}, "atoms_within_3.5_Å_xyz": "In -0.95 -1.41 0.45; In 1.84 -0.63 -0.59; O 1.98 -0.02 1.39; In 0.19 0.84 2.29; O 0.67 -0.04 -2.38; In -0.94 1.45 -2.04; O -2.67 -0.21 0.55; O -1.33 2.45 -0.21; O -0.61 -1.10 2.70; O -1.56 -2.00 -1.73; O 1.40 -2.60 -1.32; O 0.84 2.72 1.77", "trapped_electrons'_Kohn–Sham_level_eV": {"r²SCAN": -0.01, "HSE06": -0.35, "DD-PBE0": -0.99, "HISS": -0.63, "HSE06, relaxed": -0.76}, "formation_energy_eV": {"r²SCAN": 3.6, "HSE06": 3.61, "DD-PBE0": 3.68, "HISS": 4.42, "HSE06, relaxed": 3.53}}], "level_(+2/0)_from_the_conduction_edge_eV": {"r²SCAN": 0.74, "HSE06": 0.65, "DD-PBE0": 0.34, "HISS": 0.51, "HSE06, relaxed": 0.56}, "that_level_with_the_lower_forms_one_hop_away_eV": {"r²SCAN": 0.79, "HSE06": 0.7, "DD-PBE0": 0.4, "HISS": 0.59, "HSE06, relaxed": 0.61}, "stable_charge_at_the_conduction_edge,_before_any_hop": {"r²SCAN": "+2", "HSE06": "+2", "DD-PBE0": "+2", "HISS": "+2", "HSE06, relaxed": "+2"}, "those_methods_agree_on_it": true, "notes": ["At charge +2, the film doesn't go back once the defect is undone, but in r²SCAN stays 0.12 eV over where it began.", "At charge 0, in r²SCAN, the highest filled level lies over the conduction edge or within 0.3 eV of it, so in a larger cell the band may take its electrons.", "At charge 0, r²SCAN's search found a way under 0.2 eV high on which it gives electrons to the conduction band."], "note_on_the_runs": "A run of rough relaxations has up to four, with the time of all and the steps of the longest.", "run_times": ["rough r²SCAN relaxations of a search, in our DFT code, 28 runs (173 to 174 atoms): 38 to 592 s each on 8 vCPUs (AMD EPYC).", "relaxations with a learned potential, and not DFT, 2 runs (173 atoms): 4 to 8 s each on one shared H100.", "r²SCAN relaxation and single point, in our DFT code, 3 runs (173 to 174 atoms): 207 to 257 s each on 8 vCPUs (AMD EPYC).", "single points in HSE06, DD-PBE0, HISS, with the search for lower states, in our DFT code, 3 runs (173 to 174 atoms): 42 to 53 s each on one H200.", "HSE06 relaxation and single point, in our DFT code, 3 runs (173 to 174 atoms): 26 to 27 s each on one H200.", "the molecule O₂ in each method, in our DFT code (2 atoms): 58 s on one H200.", "r²SCAN force constants by finite differences, in our DFT code (174 atoms): 259 s on 8 vCPUs (AMD EPYC).", "r²SCAN relaxation and single point, in our DFT code (174 atoms): 14 s on one H200.", "single points in r²SCAN, HSE06, DD-PBE0, HISS, with the search for lower states, in our DFT code (174 atoms): 149 s on one H200.", "single points in HSE06, with the search for lower states, in our DFT code (174 atoms): 40 s on one H200."]}